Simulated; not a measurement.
{"formula": "LaMgIr2Ga2", "space_group": "P-3m1", "property": "plasma frequency and Fermi velocity", "method": {"name": "r²SCAN", "program": "The DFT code and BoltzTraP2 26.3.1", "known_error": "In our tests on 28 metals, its plasma frequencies missed the measured ones by 13% in the median and were mostly too high, most of all in the magnets Fe and FeSn, at 1.7 and 2.6 times the measured."}, "notes": ["BoltzTraP2 interpolated the bands from 523 irreducible k-points. The sums over the Fermi surface are at 300 K, without spin–orbit coupling. The plasma frequency is Drude's, unscreened. All electrons are taken to have one mean free path λ, which isn't calculated. Correlations that make electrons heavier are left out."], "values": {"plasma_frequency_eV": 4.74, "rms_fermi_velocity_1e5_m_per_s": 7.1, "resistivity_times_mean_free_path_1e-16_ohm_m2": 16.3, "lowest_plasma_frequency_eV": 2.77, "highest_plasma_frequency_eV": 5.47, "resistivity_times_mean_free_path_along_best_axis_1e-16_ohm_m2": 12.4, "resistivity_times_mean_free_path_along_worst_axis_1e-16_ohm_m2": 42.8}, "structure": {"cell": {"a": 4.344, "c": 6.997}, "sites": [["La", "1a", 0, 0, 0], ["Mg", "1b", 0, 0, 0.5], ["Ir", "2d", "1/3", "2/3", 0.3023], ["Ga", "2d", "1/3", "2/3", 0.6856]], "relaxed_in": "r²SCAN", "starting_structure": "a calculated one from the Alexandria database"}, "ground_state": {"method": "r²SCAN", "program": "dft", "energy_above_hull_meV_per_atom": 2, "magnetic_order": "none"}, "notes_on_the_results": {"notes": ["The plasma frequency is 5.47 eV in the ab plane and 2.77 along c, with a root mean square of 4.74. On their own k-mesh, these sums have 0.33 states per eV and atom at the Fermi level.", "The resistivity times λ is 12.4 × 10⁻¹⁶ Ω m² in the ab plane and 42.8 along c, with a harmonic mean of 16.3."]}, "run_times": {"this_property": ["r²SCAN single point with band energies, 2 runs (6 atoms, 450 k-points): 11 s (bands at 82 k-points) and 20 s (bands at 238 k-points) on 4 vCPUs (AMD EPYC).", "r²SCAN single point with band energies, 3 runs (6 atoms, 450 k-points): from 8 s to 13 s (both of those: bands at 320 k-points) on 16 vCPUs (AMD EPYC), summing to 30 s.", "BoltzTraP2, band interpolation and Boltzmann transport, 3 runs (6 atoms, 4 bands): from 9 s (523 irreducible k-points) to 10 s (238 irreducible k-points) on 4 vCPUs (AMD EPYC), summing to 29 s.", "Together these used 12 vCPU-minutes."]}}